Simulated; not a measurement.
{"formula": "Sr12Bi4PN3", "space_group": "Im-3m", "property": "dielectric response", "method": {"name": "r²SCAN perturbation theory for the field, and r²SCAN+rVV10 finite displacements for the vibrations, at 0 K", "program": "dft", "known_error": "In our tests against measurements, in r²SCAN, electronic permittivities of main-group and closed-shell compounds were typically 4% too high (65 crystals), and static ones from 20 to 40 were 16% off (20, mostly measured at room temperature)."}, "notes": ["In our tests on crystals that have gaps under 1.5 eV and no Pb or Bi, the electronic permittivity was up to 40% off.", "The indices and the reflectance, at normal incidence, hold well below the gap and above the vibrations, and the polarisability is by Clausius and Mossotti's relation.", "Tensors have x along a and y in the plane of a and b, and a Born tensor is that of the atom at its site's listed position, with a row for each direction of the field. An element's sites are numbered in the structure's order.", "The listed frequencies are harmonic, at Γ and transverse, with each degenerate set given once, and a negative one is imaginary. Stability away from Γ wasn't calculated.", "The remaining notes are on the crystal's structure and ground state.", "The ground state's two gaps alone don't show whether spin–orbit coupling has inverted the bands.", "Without spin–orbit coupling, the gap in r²SCAN+rVV10 of a compound of Pb, Bi or Po can be far wider than the real one, as it is in PbTe and Bi₂Te₃.", "With spin–orbit coupling a gap in r²SCAN+rVV10 is usually too narrow, unless the bands are inverted, so it needn't be nearer the real one than the gap without."], "caution": "Some of these results are doubtful; see the notes after them.", "structure": {"cell": {"a": 10.656}, "sites": [["Sr", "12d", 0.25, 0, 0.5], ["Sr", "12e", 0.2653, 0, 0], ["Bi", "8c", 0.25, 0.25, 0.25], ["P", "2a", 0, 0, 0], ["N", "6b", 0, 0.5, 0.5]], "relaxed_in": "r²SCAN+rVV10", "starting_structure": "a calculated one from the Alexandria database"}, "values": {"static_permittivity": 37.2, "electronic_permittivity": 9.89, "ionic_permittivity": 27.3, "refractive_index": 3.14, "principal_refractive_indices": [3.144, 3.144, 3.144], "birefringence": 0.0, "reflectance_below_the_gap": 0.268, "electronic_polarisability_Å3_per_formula_unit": 108, "static_permittivity_tensor": [[37.2, 0, 0], [0, 37.2, 0], [0, 0, 37.2]], "electronic_permittivity_tensor": [[9.89, 0, 0], [0, 9.89, 0], [0, 0, 9.89]], "born_charges_e": [{"site": "Sr1", "mean": 2.55, "tensor": [[2.35, 0, 0], [0, 2.66, 0], [0, 0, 2.66]]}, {"site": "Sr2", "mean": 2.55, "tensor": [[2.6, 0, 0], [0, 2.52, 0], [0, 0, 2.52]]}, {"site": "Bi", "mean": -3.25, "tensor": [[-3.25, 0.18, 0.18], [0.18, -3.25, 0.18], [0.18, 0.18, -3.25]]}, {"site": "P", "mean": -4.08}, {"site": "N", "mean": -4.51, "tensor": [[-4.69, 0, 0], [0, -4.42, 0], [0, 0, -4.42]]}], "infrared_active_frequencies_cm-1": [59, 61, 71, 120, 141, 200, 294, 413], "permittivity_that_each_adds": [12.6, 5.96, 0.19, 1.1, 0.03, 6.27, 0.56, 0.61], "other_optical_frequencies_cm-1": [-18, 52, 55, 59, 69, 73, 84, 90, 99, 137, 141, 208, 217, 317], "highest_polar_longitudinal_frequency_cm-1": 430}, "ground_state": {"method": "r²SCAN+rVV10", "program": "dft", "energy_above_hull_meV_per_atom": 39, "magnetic_order": "none"}, "notes_on_the_results": {"notes": ["The least direct gap is only 0.59 eV in r²SCAN+rVV10, whose gaps are usually too narrow, and spin–orbit coupling is left out, so the electronic permittivity and the figures that follow from it may be far off.", "Of the 27.3 that the ions add to the mean permittivity, 12.6 comes from the vibration at 59 cm⁻¹ (kinetic energy 72% Bi and 28% Sr), 6.27 from that at 200 cm⁻¹ (93% N) and 5.96 from that at 61 cm⁻¹ (81% Bi and 19% Sr).", "The lowest optical vibration's kinetic energy is 100% Sr, and the highest one's 95% N.", "The lowest frequency is too near zero to tell whether the crystal would distort, since for such a vibration a real one under 20 cm⁻¹ can't be told from an imaginary one.", "By site, the lowest vibration's kinetic energy is 55% Sr2 and 45% Sr1.", "Spin–orbit coupling may invert the bands, and these values, which leave it out, could then be far off.", "The structure's symmetry forbids piezoelectricity."]}, "run_times": {"this_property": ["r²SCAN+rVV10 finite-difference Γ-point phonons with their ground state (20 atoms, 4×4×4 k-mesh): 1.9 min on 16 vCPUs (AMD EPYC).", "r²SCAN DFPT permittivity and Born charges with their ground state (20 atoms, 4×4×4 k-mesh, 8×8×8 k-mesh for the density and further k-points of its own for the field's response): 4.5 min on 16 vCPUs (AMD EPYC).", "Together these used 1.7 vCPU-hours."]}}